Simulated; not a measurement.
{"formula": "MnRhSe2", "space_group": "Pmm2", "property": "electric field gradients and quadrupole couplings", "method": {"name": "r²SCAN+rVV10", "program": "dft", "known_error": "In our tests on 74 crystals, none a known magnet or with a U, 83 quadrupole couplings lay typically 10% from the measured ones, but small ones can be far off, and in four salts with nearly degenerate d orbitals Fe's Mössbauer splittings were mostly 1.6 to 3 times too large."}, "notes": ["The gradients are for atoms at rest. Vzz is the tensor's principal value of largest size. A coupling is the size of eQVzz/h, for the isotope's tabulated quadrupole moment Q (Stone, IAEA, INDC(NDS)-0833, 2021). A site's number counts its element's sites in the structure's order.", "The gradients are those of the magnetic state, whose order, uneven filling of the orbitals or slight distortion can give a site a gradient or an asymmetry that the structure's symmetry forbids. Where it makes a site's atoms differ, the largest is given. An NQR line leaves out the hyperfine field of that order, which would split it.", "The remaining notes are on the crystal's structure and ground state.", "Without a U, r²SCAN+rVV10 can turn an insulating sulfide or selenide with moments into a metal, as r²SCAN did GaV₄S₈ in our tests, though most such metals had no gap in HSE06 either.", "r²SCAN+rVV10 can give a metal moments that are too large, or that the real one lacks, and can choose the wrong order."], "caution": "Some of these results are doubtful; see the notes after them.", "values": {"sites": {"Mn": {"Vzz_1e21_V_per_m2": 2.29, "asymmetry": 0.59, "Vzz_axis": "along c", "isotope": "55Mn", "quadrupole_coupling_size_MHz": 18.3, "highest_NQR_line_MHz": 5.18}, "Rh": {"Vzz_1e21_V_per_m2": 5.1, "asymmetry": 0.2}, "Se1": {"Vzz_1e21_V_per_m2": 12.2, "asymmetry": 0.21}, "Se2": {"Vzz_1e21_V_per_m2": 14.9, "asymmetry": 0.7}}}, "structure": {"cell": {"a": 3.805, "b": 3.963, "c": 5.451}, "sites": [["Mn", "1a", 0, 0, 0], ["Rh", "1d", 0.5, 0.5, 0.0181], ["Se", "1b", 0, 0.5, 0.7356], ["Se", "1c", 0.5, 0, 0.2898]], "relaxed_in": "r²SCAN+rVV10", "starting_structure": "a calculated one from the Alexandria database"}, "ground_state": {"method": "r²SCAN+rVV10", "program": "dft", "energy_above_hull_meV_per_atom": 244, "magnetic_order": "antiferromagnetic"}, "notes_on_the_results": {"notes": ["By Löwdin's projections, Mn's d orbitals hold 5.61 electrons, and dxy + dx²−y² − (dxz + dyz)/2 − dz² is +0.02, with z along the axis of Vzz. These counts move charge from anions to cations, so they compare only between sites with like neighbours, and to about 0.03 electron. A positive imbalance makes Vzz more positive, but uneven p orbitals, which aren't counted, often outweigh it.", "At Rh, Se1 and Se2, a coarser mesh of k-points may change the gradient by up to a quarter, or by 0.04 × 10²¹ V/m² where it is small.", "The remaining notes are on the crystal's structure and ground state.", "The crystal's relaxation began in space group Pm with 4 atoms in the primitive cell, and ended within 0.03 Å of the higher symmetry of space group Pmm2."]}, "run_times": {"this_property": ["r²SCAN+rVV10 single point with electric field gradients, 2 runs (8 atoms, spin-polarised): 56 s (1,170 k-points) and 1.8 min (2,400 k-points) on 16 vCPUs (AMD EPYC).", "r²SCAN+rVV10 single point (8 atoms, 1,440 k-points, spin-polarised): 83 s on 16 vCPUs (AMD EPYC).", "Together these used 66 vCPU-minutes."]}}